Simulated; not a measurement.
{"formula": "Y5Pt2Au2", "space_group": "Cmce", "property": "optical response and colour of a metal", "method": {"name": "r²SCAN", "program": "dft", "known_error": "In our tests on 21 metals, its reflectance near 633 nm missed the measured one by 4 percentage points in the median, but by 19 to 28 in copper, TiN and AuAl₂, and in an earlier test by 38 in VN."}, "notes": ["The spectrum is that of independent particles, without local fields or spin–orbit coupling. The free electrons' damping isn't calculated, but taken as 0.1 eV. The transitions between bands are smeared by 0.1 eV, and their lifetimes, which would smooth peaks and dips, are left out.", "A reflectance is a flat surface's at normal incidence, and the colour is that of its mirror reflection in daylight. They and ε are means over polarisations. The film is free-standing and has that mean ε, and the sunlight is AM1.5G. The sphere is far smaller than the wavelength, and a value for a range is a mean over photon energy.", "r²SCAN puts the filled d bands of Au too high, so any transitions from them begin too low, in a true metal by some tenths of an eV.", "The lowest plasmon is taken as the first energy at which ε₁ rises through zero with an ε₂ under 2, or under 5 if that zero is sharp. The strongest peak of energy loss can lie far higher. Over 8 eV ε₁ often grazes zero, so the plasmon can be many eV wide, and another zero could have counted. Its energy hasn't been tested against measurement."], "values": {"unscreened_plasma_energy_of_free_electrons_eV": 2.09, "least_unscreened_plasma_energy_over_polarisations_eV": 1.84, "polarisation_of_plasmon_and_onset": "along c", "lowest_plasmon_eV": 11.95, "interband_onset_eV": null, "reflectance_percent": {"450 nm": 46, "550 nm": 57, "633 nm": 60, "650 nm": 60}, "permittivity_at_633_nm": {"ε1": -6.4, "ε2": 18}, "interband_ε2": {"0.5 eV": 81, "0.75 eV": 56, "1 eV": 37, "1.25 eV": 30, "1.5 eV": 23, "2 eV": 17, "3 eV": 7.2, "5 eV": 7.0}, "plasmonic_quality_−ε1/ε2_at_633_nm": 0.35, "colour_CIELAB": {"L*": 80, "a*": -2, "b*": 11, "C*": 11}, "sunlight_absorbed_by_an_opaque_piece_percent": 41, "daylight_through_a_10_nm_film_percent": 31, "width_of_hyperbolic_range_eV": 0.0, "absorption_of_a_small_sphere_in_water_um2_per_um3": {"400 to 700 nm": 25, "700 to 1350 nm": 5.5}, "mean_interband_ε2_from_800_to_2500_nm": 42}, "structure": {"cell": {"a": 15.389, "b": 7.453, "c": 7.602}, "sites": [["Y", "4a", 0, 0, 0], ["Y", "16g", 0.1344, 0.1721, 0.33], ["Pt", "8f", 0, 0.1295, 0.632], ["Au", "8d", 0.2059, 0, 0]], "relaxed_in": "r²SCAN", "starting_structure": "a calculated one from the Alexandria database"}, "ground_state": {"method": "r²SCAN", "program": "dft", "energy_above_hull_meV_per_atom": 32, "magnetic_order": "none"}, "notes_on_the_results": {"notes": ["The free electrons' plasma energy is 2.09 eV (2.1 along a, 1.8 along b and 2.3 along c). The plasmon is given for light polarised along c, where the crystal conducts best. That polarisation's ε₁ first rises through zero at 3.11 eV, but with an ε₂ of 6.7 that is too damped to count as a plasmon. The lowest zero that is sharp, or has little loss, is the plasmon at 11.95 eV.", "Up to 8 eV, the mean ε₂ of the transitions between bands has a local peak of 9.2 at 4.3 eV. For light polarised along c, the ε₂ of the transitions between bands is already over 1 at 0.3 eV, the lowest energy that is looked at, so no onset is given. A clear window, in which it stays under 1 just above the plasmon, is looked for only where the plasmon lies under 5 eV.", "At 633 nm, depending on the polarisation, it reflects 56% along a, 59% along b and 65% along c, a contrast of 9 points.", "Between 0.5 and 5 eV, a small sphere of it in water absorbs with its most prominent peak at 2.76 eV, where its cross-section for each volume is 40 μm² per μm³ and ε is −2.7 + 6.4i for the polarisation that absorbs most. By 5 eV that cross-section has risen further, to 66. The sphere's plasmon needs ε₁ near −3.5 and a small ε₂.", "From 2.86 eV to 3.73 eV, ε₁ is negative for one polarisation and positive for another, and that is the widest of several such stretches. But to count as hyperbolic it has to be larger in size than ε₂ in both, and no such range is 0.05 eV wide. Within that stretch it comes nearest at 3.10 eV, where ε is 1.5 + 5.5i along a, −2.2 + 8.3i along b and −0.09 + 6.7i along c."]}, "run_times": {"this_property": ["r²SCAN single point with independent-particle optics (18 atoms, 144 k-points, 36-point k-mesh for the optics, 321 bands, k·p interpolation between the k-points): 52 s on 16 vCPUs (AMD EPYC)."]}}